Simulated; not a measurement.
{"formula": "SrCa3Te4", "space_group": "Cmmm", "property": "Seebeck coefficient against doping and temperature", "of": {"carriers": "holes"}, "method": {"name": "Boltzmann equation at a constant relaxation time, on r²SCAN's bands with spin–orbit coupling and without rVV10", "program": "The DFT code and BoltzTraP2 26.3.1", "known_error": "In our only tests with gaps over 1 eV in r²SCAN, on three oxides and TiCoSb, whose gaps reach 2.2 eV, it fell short of all 14 measured coefficients, typically by a third."}, "notes": ["BoltzTraP2 interpolated the bands from 229 k-points that symmetry leaves distinct, and misses further points near the edges by about 1 meV.", "Each mass is that of one parabolic band with as many holes and the same conductivity or Seebeck coefficient.", "The values without an axis are for grains of all orientations side by side.", "While one sign of carrier conducts, the coefficient depends on how the relaxation time changes with energy, and not on its length. The second set of values has scattering in proportion to the density of states, which in doped crystals missed measurements by more, nearly always falling short, and sometimes had the wrong sign.", "The highest power factor is sought among the dopings of 10¹⁷ to 10²¹ per cm³ that give the coefficient the carriers' own sign, and leave the Fermi level within 0.5 eV of the gap.", "Doping only moves the Fermi level in the static crystal's bands, which is crude at 10²¹ per cm³. Phonon drag and polarons are left out, and whether the crystal can be so doped or so heated isn't calculated.", "The remaining notes are on the crystal's structure and ground state.", "The gap in r²SCAN+rVV10 is typically 20 to 30% too narrow, by our tests.", "With spin–orbit coupling a gap in r²SCAN+rVV10 is usually too narrow, so it needn't be nearer the real one than the gap without."], "caution": "Some of these results are doubtful; see the notes after them.", "structure": {"cell": {"a": 9.095, "b": 12.858, "c": 4.545}, "sites": [["Sr", "2a", 0, 0, 0], ["Ca", "2b", 0.5, 0, 0], ["Ca", "4f", 0.25, 0.25, 0.5], ["Te", "4h", 0.2586, 0, 0.5], ["Te", "4i", 0, 0.2543, 0]], "relaxed_in": "r²SCAN+rVV10", "starting_structure": "a calculated one from the Alexandria database"}, "values": {"net_doping_per_cm3": [1e+18, 1e+19, 1e+20, 1e+21], "seebeck_coefficient_microvolt_per_K": {"300 K": [451, 258, 96, 26], "600 K": [544, 348, 165, 51], "900 K": [601, 403, 214, 73]}, "seebeck_coefficient_with_scattering_by_density_of_states_microvolt_per_K": {"300 K": [395, 206, 60, 7], "600 K": [487, 292, 115, 13], "900 K": [540, 343, 156, 22]}, "seebeck_coefficient_by_axis_microvolt_per_K": {"a": {"300 K": [450, 257, 96, 27], "600 K": [544, 347, 165, 50], "900 K": [600, 403, 214, 70]}, "b": {"300 K": [452, 258, 96, 27], "600 K": [544, 348, 165, 51], "900 K": [601, 403, 214, 73]}, "c": {"300 K": [452, 258, 96, 25], "600 K": [544, 348, 165, 51], "900 K": [601, 404, 214, 77]}}, "conductivity_over_relaxation_time_1e18_per_ohm_m_s": {"300 K": [0.056, 0.55, 5.2, 37], "600 K": [0.052, 0.52, 4.9, 36], "900 K": [0.048, 0.48, 4.6, 35]}, "conductivity_over_relaxation_time_by_axis_1e18_per_ohm_m_s": {"a": {"300 K": [0.056, 0.56, 5.2, 37], "600 K": [0.052, 0.52, 4.9, 36], "900 K": [0.048, 0.48, 4.6, 35]}, "b": {"300 K": [0.055, 0.55, 5.2, 37], "600 K": [0.052, 0.51, 4.9, 36], "900 K": [0.048, 0.47, 4.6, 35]}, "c": {"300 K": [0.056, 0.55, 5.2, 37], "600 K": [0.052, 0.52, 4.9, 36], "900 K": [0.048, 0.48, 4.6, 35]}}, "undoped_seebeck_coefficient_microvolt_per_K": {"900 K": -237}, "undoped_seebeck_coefficient_with_scattering_by_density_of_states_microvolt_per_K": {"900 K": -64}, "undoped_seebeck_coefficient_by_axis_microvolt_per_K": {"a": {"900 K": -235}, "b": {"900 K": -242}, "c": {"900 K": -235}}, "undoped_conductivity_over_relaxation_time_1e18_per_ohm_m_s": {"900 K": 0.00024}, "undoped_conductivity_over_relaxation_time_by_axis_1e18_per_ohm_m_s": {"a": {"900 K": 0.00024}, "b": {"900 K": 0.00024}, "c": {"900 K": 0.00023}}, "undoped_carriers_of_each_sign_per_cm3": {"900 K": 2000000000000000.0}, "fermi_level_below_the_valence_band_top_eV": {"300 K": [-0.07, 0.0, 0.1, 0.4], "600 K": [-0.2, -0.07, 0.08, 0.39], "900 K": [-0.35, -0.17, 0.03, 0.38]}, "conductivity_mass_in_electron_masses": {"300 K": [0.51, 0.51, 0.54, 0.76], "600 K": [0.54, 0.55, 0.57, 0.78], "900 K": [0.59, 0.59, 0.62, 0.81]}, "seebeck_mass_in_electron_masses": {"300 K": [0.72, 0.72, 0.74, 0.87], "600 K": [0.74, 0.74, 0.76, 0.86], "900 K": [0.76, 0.77, 0.78, 0.84]}, "highest_power_factor_over_relaxation_time_1e10_W_per_m_K2_s": {"300 K": 5.1, "600 K": 14, "900 K": 24}, "doping_at_that_power_factor_per_cm3": {"300 K": 5e+19, "600 K": 2e+20, "900 K": 3e+20}, "seebeck_coefficient_at_that_power_factor_microvolt_per_K": {"300 K": 132, "600 K": 137, "900 K": 141}, "gap_of_these_bands_eV": 1.68}, "ground_state": {"method": "r²SCAN+rVV10", "program": "dft", "energy_above_hull_meV_per_atom": 9, "magnetic_order": "none"}, "notes_on_the_results": {"notes": ["The bands have a gap of 1.68 eV, against a gap of 1.96 eV without spin–orbit coupling.", "Within 0.3 eV of their top, the valence bands have maxima at Γ (one valley, shared by 2 bands).", "The undoped values hang on the gap, and the coefficient above all on the assumption that electrons and holes have the same relaxation time. At 900 K they hold only for a perfect crystal, since a real one's defects can outnumber so few carriers. At 900 K the coefficient can be tens of μV/K off, since the sums count no state over 18 kT from the Fermi level. At 300 and 600 K the gap is too wide for the sums to give them."]}, "run_times": {"this_property": ["r²SCAN single point, 2 runs (8 atoms): 9 s (32 k-points) and 18 s (128 k-points) on 4 vCPUs (AMD EPYC).", "r²SCAN single point with band energies, 2 runs (8 atoms, 32 k-points): 10 s (bands at 15 k-points) and 16 s (bands at 63 k-points) on 4 vCPUs (AMD EPYC).", "r²SCAN+SOC single point with band energies, 4 runs (8 atoms, 32 k-points): from 10 s (bands at 12 k-points) to 38 s (bands at 116 k-points) on 16 vCPUs (AMD EPYC), summing to 91 s.", "BoltzTraP2, band interpolation and Boltzmann transport (8 atoms, 7 bands, 229 irreducible k-points): 7 s on 4 vCPUs (AMD EPYC).", "BoltzTraP2, band interpolation and search for valleys (8 atoms, 7 bands, 229 irreducible k-points): 5 s on 4 vCPUs (AMD EPYC).", "Together these used 29 vCPU-minutes."]}}